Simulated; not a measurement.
{"material": "LaRh₃ on Ge(001)", "family": "metallic compounds on silicon and germanium", "design": {"semiconductor": "Ge", "face": "(001)", "contact": "LaRh3"}, "name": "LaRh₃ on Ge(001)", "semiconductor": "Ge", "semiconductor_face": "(001)", "contact": "LaRh3", "contact_structure": "relaxed from COD 1539391", "contact_space_group": "R-3m", "spin": "none, so any magnetic order is left out", "terminating_element": null, "segregated_element": null, "method": "Periodic cells of alternating semiconductor and contact, each with two interfaces and its own orientation of the contact, which takes the strain. The learned potential PET-MAD chose each cell's endings and arrangement. Our DFT code then relaxed all but the semiconductor's middle in r²SCAN (with that build's own PAW datasets, at 480 eV). That build's own runs of the bulk crystals set its energies and levels against tables of the crystals' lattices, energies of formation and HSE06 band edges. Those tables and the comparison with measurements were made beforehand, with older builds of our DFT code. The potential searched the cell twice, on slabs with 6 and with 12 Å of the contact, and the first structure was kept unless the second was over 0.02 J/m² lower by that potential. A barrier joins r²SCAN's Fermi level to the bulk's HSE06 band edges through the electrostatic potential in that middle, with spin–orbit coupling in the valence edge. It and the interface energy are means of the cell's two interfaces. The interface energy is against the bulk semiconductor and the strained contact, whose strain energy is the learned potential's, at the chemical potentials given, which are in the middle of any range that is left free, and against the pure element for any added atoms. That with no reservoir has each cell at the potentials that favour it least, of those that the two crystals allow. A relaxation has settled once its forces are under 0.12 eV/Å and the next step promises under 0.03 eV, or once they are under 0.35 eV/Å and two steps have gained under 0.03 eV.", "check_against_measurements": {"summary": "This method failed its comparison with measurements on such contacts. Against published barriers of 12 compound contacts on Si and Ge, half of them sputtered nitrides and most with one reading, it was 0.30 eV off (root mean square). The difference between two contacts was 0.36 eV off, which is worse than the 0.26 eV of predicting none, and had the right sign in only 7 of 18 pairs that differ by 0.2 eV or more. Three of the nitrides, including the worst miss, had an amorphous layer at the interface, which the calculation lacks, but it fails without them too. SiGe and interface energies are unchecked. So these values are this method's, and aren't known to be a real contact's.", "properties": {}}, "known_limit": "In the comparison with measurements, six of the seven contacts on Ge whose electron barriers were calculated under 0.35 eV measure 0.49 to 0.60 eV. So a low calculated electron barrier on Ge, or a high one for holes, is probably not a real contact's.", "notes": ["every interface is clean and at 0 K; the search lets the outer 3 to 4 Å of each crystal mix, which for a reactive metal can take up most or all of the contact, as that may be only 11 Å thick", "the search is short and can miss the lowest arrangement, and the barriers have no image lowering or band bending", "the k-mesh is shifted to leave out the zone's centre, so states at a band's very edge aren't sampled; a negative barrier means that the Fermi level lies in the band, and its size is rough", "VASP supplied the band edges' small steps from the k-mesh to the true extrema, and the spin–orbit shift"], "caution": "Some of these results are doubtful; see the notes after them.", "electron_barrier_eV": 0.57, "hole_barrier_eV": 0.08, "hse06_band_gap_eV": 0.65, "interface_energy_J_per_m2": -0.82, "interface_energy_with_no_reservoir_J_per_m2": -0.42, "values_are": "means over the cells", "cells_without_a_result": 0, "barrier_standard_error_eV": 0.14, "barrier_standard_error_is": "from the 0.14 eV by which such a contact's cells usually scatter", "chemical_potentials_against_the_elements_eV": {"Ge": 0.0, "La": -1.1, "Rh": -0.37}, "cells": [{"contact_face": "(0001)", "contact_strains_percent": [6.7, 2.7], "area_angstrom2": 80.5, "formula": "Ge83La23Rh58", "electron_barrier_eV": 0.57, "hole_barrier_eV": 0.08, "interface_energy_J_per_m2": -0.82, "rough_electron_barriers_at_the_semiconductors_upper_and_lower_faces_from_the_field_in_its_middle_eV": [0.5, 0.65], "k_mesh": [6, 2, 1], "largest_force_eV_per_angstrom": 0.083, "relaxation_settled": true, "thickest_mixed_layer_angstrom": 2.9, "contact_atoms": 81, "contact_atoms_over_3.6_angstrom_from_the_semiconductors": 48, "structure_from_the_learned_potential": {"lattice_angstrom": [[4.013, 4.013, 0.0], [-12.04, 8.027, 0.0], [-3.713, 0.792, 42.391]], "species": ["Rh", "Rh", "Rh", "Rh", "Rh", "Rh", "Rh", "Rh", "Rh", "Ge", "Ge", "Ge", "La", "La", "La", "Rh", "Rh", "Rh", "Rh", "Rh", "Rh", "Ge", "Ge", "Ge", "Ge", "La", "Ge", "Ge", "Ge", "Ge", "Ge", "Ge", "Ge", "Ge", "Ge", "Ge", "Ge", "Ge", "Ge", "Ge", "Ge", "Ge", "Ge", "Ge", "Ge", "Ge", "Ge", "Ge", "Ge", "Ge", "Ge", "Ge", "Ge", "Ge", "Ge", "Ge", "Ge", "Ge", "Ge", "Ge", "Ge", "Ge", "Ge", "Ge", "Ge", "Ge", "Ge", "Ge", "Ge", "Ge", "Ge", "Ge", "Ge", "Ge", "Ge", "Ge", "Ge", "Ge", "Ge", "Ge", "Ge", "Ge", "Ge", "Ge", "Ge", "Ge", "Ge", "Ge", "Ge", "Ge", "Ge", "Ge", "Ge", "Ge", "La", "Ge", "Ge", "Ge", "Ge", "Rh", "Rh", "Rh", "La", "Rh", "Ge", "Ge", "La", "La", "Ge", "Ge", "Rh", "Rh", "Rh", "Rh", "Rh", "Rh", "Rh", "Rh", "Rh", "La", "La", "La", "Rh", "Rh", "Rh", "La", "La", "La", "Rh", "Rh", "Rh", "Rh", "Rh", "Rh", "Rh", "Rh", "Rh", "Rh", "Rh", "Rh", "Rh", "Rh", "Rh", "La", "La", "La", "Rh", "Rh", "Rh", "Rh", "Rh", "Rh", "Rh", "Rh", "Rh", "La", "La", "La", "Rh", "Rh", "Rh", "La", "La", "La"], "cartesian_positions_angstrom": [[-9.083, 8.875, -14.823], [1.555, 6.127, -14.999], [-3.677, 7.34, -14.866], [0.393, 1.463, -15.006], [-0.972, 6.824, -14.831], [-6.485, 8.044, -14.566], [2.319, 3.46, -14.578], [-3.104, 4.743, -14.843], [-4.474, 10.119, -14.484], [2.926, 5.46, -13.117], [-8.337, 7.928, -12.735], [-4.679, 8.146, -12.88], [-7.442, 10.881, -12.584], [-5.716, 5.235, -13.19], [0.212, 4.229, -12.097], [-10.471, 9.557, -12.549], [-2.443, 6.164, -12.659], [-2.719, 3.364, -12.619], [-4.385, 9.962, -11.412], [-6.389, 7.936, -11.153], [-0.755, 1.376, -10.761], [-0.73, 7.131, -11.175], [1.618, 1.782, -10.151], [-2.444, 2.894, -10.18], [-6.106, 9.978, -9.778], [-3.62, 6.247, -10.261], [-6.686, 5.87, -9.815], [-1.929, 4.515, -8.418], [2.177, 4.006, -8.973], [-5.801, 3.843, -8.549], [-10.068, 8.039, -8.474], [-6.089, 7.947, -8.437], [0.191, 4.06, -7.283], [-3.892, 4.059, -7.01], [-3.942, 7.978, -7.142], [3.931, 3.993, -7.162], [-8.078, 8.012, -7.036], [-0.0, 2.041, -5.763], [-8.033, 5.975, -5.684], [-8.039, 10.053, -5.669], [0.036, 5.984, -5.703], [-4.02, 6.049, -5.627], [-6.02, 10.033, -4.257], [-2.007, 6.02, -4.257], [-6.02, 6.02, -4.257], [2.007, 2.007, -4.257], [-2.007, 2.007, -4.257], [-10.033, 8.027, -2.838], [-2.007, 8.027, -2.838], [-6.02, 8.027, -2.838], [2.007, 4.013, -2.838], [-2.007, 4.013, -2.838], [-4.013, 8.027, -1.419], [-0.0, 4.013, -1.419], [-4.013, 4.013, -1.419], [-8.027, 8.027, -1.419], [4.013, 4.013, -1.419], [-8.027, 6.02, 0.0], [-0.0, 6.02, 0.0], [-4.013, 6.02, 0.0], [-8.027, 10.033, 0.0], [-0.0, 2.007, 0.0], [-2.007, 6.02, 1.419], [2.007, 2.007, 1.419], [-2.007, 2.007, 1.419], [-6.02, 6.02, 1.419], [-6.02, 10.033, 1.419], [-2.007, 8.027, 2.838], [2.007, 4.013, 2.838], [-2.007, 4.013, 2.838], [-6.02, 8.027, 2.838], [-10.033, 8.027, 2.838], [-0.0, 4.013, 4.257], [-8.027, 8.027, 4.257], [4.013, 4.013, 4.257], [-4.013, 4.013, 4.257], [-4.013, 8.027, 4.257], [-0.001, 6.014, 5.694], [-8.022, 10.025, 5.736], [0.057, 2.014, 5.65], [-4.062, 6.024, 5.663], [-7.995, 6.016, 5.696], [-1.933, 2.004, 7.05], [-2.071, 6.006, 7.056], [-5.973, 9.906, 7.132], [-10.052, 10.002, 7.188], [-6.014, 6.078, 7.174], [-2.098, 8.011, 8.481], [-1.942, 3.99, 8.472], [-10.074, 7.831, 8.594], [2.196, 4.122, 8.612], [-6.089, 8.02, 8.749], [-0.004, 4.867, 9.89], [-4.284, 3.26, 9.94], [0.61, 1.953, 10.148], [-8.077, 10.976, 10.274], [-3.996, 8.179, 10.084], [-8.177, 8.45, 10.142], [-2.496, 6.323, 10.946], [-2.167, 3.848, 10.915], [2.167, 4.624, 11.164], [-3.561, 8.006, 12.502], [-4.886, 5.233, 12.464], [-8.311, 8.85, 12.522], [-1.497, 2.429, 12.82], [1.766, 2.866, 12.905], [-11.159, 7.777, 13.201], [-0.511, 5.492, 13.104], [-7.808, 6.438, 13.102], [-5.924, 8.305, 13.119], [2.013, 4.742, 14.604], [-0.006, 2.804, 14.717], [-2.777, 3.514, 14.687], [-3.416, 6.145, 14.798], [-5.52, 3.988, 14.824], [-6.844, 9.505, 14.98], [-8.865, 7.497, 15.004], [-9.387, 10.088, 14.98], [-4.148, 8.787, 15.006], [-6.16, 6.784, 16.159], [-0.819, 5.482, 16.407], [-11.573, 8.277, 16.507], [-5.329, 9.985, 17.074], [-3.93, 4.578, 16.883], [1.449, 3.347, 16.94], [-8.401, 9.096, 17.813], [-3.128, 7.778, 17.668], [-1.799, 2.466, 17.648], [-10.489, 7.158, 19.202], [-5.124, 5.802, 18.961], [0.235, 4.469, 19.1], [-7.762, 6.497, 19.187], [-2.461, 5.088, 19.166], [2.905, 3.826, 19.225], [-5.797, 8.46, 19.25], [-4.436, 3.121, 19.166], [0.881, 1.811, 19.114], [-5.316, 10.112, 21.258], [-4.171, 4.809, 21.206], [1.285, 3.291, 21.266], [-6.085, 6.709, 21.205], [-0.858, 5.527, 21.207], [-11.539, 8.376, 21.263], [-3.132, 7.756, 21.182], [-1.82, 2.417, 21.211], [-8.411, 9.237, 21.307], [-5.828, 8.474, 23.196], [-4.429, 3.136, 23.243], [0.934, 1.814, 23.41], [-7.758, 6.561, 23.267], [-2.467, 5.104, 23.235], [2.915, 3.816, 23.326], [-5.074, 5.798, 23.428], [0.26, 4.488, 23.335], [-10.465, 7.161, 23.355], [-3.086, 7.862, 24.674], [-1.795, 2.552, 24.734], [-8.533, 9.25, 24.832], [-6.224, 7.052, 25.453], [-0.968, 5.623, 25.434], [-11.644, 8.304, 25.587], [-5.415, 10.169, 25.936], [-4.084, 4.844, 26.346], [1.308, 3.472, 26.261]]}, "structure_relaxed_in_r2scan": {"lattice_angstrom": [[4.013, 4.013, 0.0], [-12.04, 8.027, 0.0], [-3.626, 0.727, 42.389]], "species": ["Rh", "Rh", "Rh", "Rh", "Rh", "Rh", "Rh", "Rh", "Rh", "Ge", "Ge", "Ge", "La", "La", "La", "Rh", "Rh", "Rh", "Rh", "Rh", "Rh", "Ge", "Ge", "Ge", "Ge", "La", "Ge", "Ge", "Ge", "Ge", "Ge", "Ge", "Ge", "Ge", "Ge", "Ge", "Ge", "Ge", "Ge", "Ge", "Ge", "Ge", "Ge", "Ge", "Ge", "Ge", "Ge", "Ge", "Ge", "Ge", "Ge", "Ge", "Ge", "Ge", "Ge", "Ge", "Ge", "Ge", "Ge", "Ge", "Ge", "Ge", "Ge", "Ge", "Ge", "Ge", "Ge", "Ge", "Ge", "Ge", "Ge", "Ge", "Ge", "Ge", "Ge", "Ge", "Ge", "Ge", "Ge", "Ge", "Ge", "Ge", "Ge", "Ge", "Ge", "Ge", "Ge", "Ge", "Ge", "Ge", "Ge", "Ge", "Ge", "Ge", "La", "Ge", "Ge", "Ge", "Ge", "Rh", "Rh", "Rh", "La", "Rh", "Ge", "Ge", "La", "La", "Ge", "Ge", "Rh", "Rh", "Rh", "Rh", "Rh", "Rh", "Rh", "Rh", "Rh", "La", "La", "La", "Rh", "Rh", "Rh", "La", "La", "La", "Rh", "Rh", "Rh", "Rh", "Rh", "Rh", "Rh", "Rh", "Rh", "Rh", "Rh", "Rh", "Rh", "Rh", "Rh", "La", "La", "La", "Rh", "Rh", "Rh", "Rh", "Rh", "Rh", "Rh", "Rh", "Rh", "La", "La", "La", "Rh", "Rh", "Rh", "La", "La", "La"], "cartesian_positions_angstrom": [[-9.144, 8.864, -14.851], [1.453, 6.089, -15.003], [-3.718, 7.341, -14.696], [0.337, 1.5, -15.048], [-1.08, 6.806, -14.883], [-6.568, 8.102, -14.775], [2.253, 3.46, -14.543], [-3.191, 4.758, -14.772], [-4.537, 10.214, -14.528], [2.921, 5.479, -13.157], [-8.31, 7.932, -12.753], [-4.978, 8.35, -12.973], [-7.473, 10.913, -12.525], [-5.748, 5.223, -13.203], [0.22, 4.265, -11.979], [-10.499, 9.523, -12.551], [-2.151, 6.07, -12.587], [-2.518, 3.388, -12.581], [-4.388, 9.984, -11.373], [-6.456, 7.98, -11.088], [-0.828, 1.392, -10.763], [-0.653, 7.284, -11.083], [1.544, 1.747, -10.143], [-2.468, 2.952, -10.114], [-6.044, 9.956, -9.694], [-3.608, 6.394, -10.422], [-6.652, 5.871, -9.812], [-1.939, 4.636, -8.417], [2.198, 4.012, -8.924], [-5.807, 3.805, -8.533], [-10.034, 8.058, -8.441], [-6.075, 7.912, -8.379], [0.171, 4.074, -7.295], [-3.876, 4.03, -7.019], [-3.925, 7.945, -7.109], [3.955, 3.987, -7.137], [-8.07, 8.001, -6.99], [-0.002, 2.054, -5.762], [-8.034, 5.958, -5.668], [-8.03, 10.057, -5.652], [0.039, 5.973, -5.69], [-4.025, 6.005, -5.622], [-6.02, 10.033, -4.257], [-2.007, 6.02, -4.257], [-6.02, 6.02, -4.257], [2.007, 2.007, -4.257], [-2.007, 2.007, -4.257], [-10.033, 8.027, -2.838], [-2.007, 8.027, -2.838], [-6.02, 8.027, -2.838], [2.007, 4.013, -2.838], [-2.007, 4.013, -2.838], [-4.013, 8.027, -1.419], [0.0, 4.013, -1.419], [-4.013, 4.013, -1.419], [-8.027, 8.027, -1.419], [4.013, 4.013, -1.419], [-8.027, 6.02, 0.0], [0.0, 6.02, 0.0], [-4.013, 6.02, 0.0], [-8.027, 10.033, 0.0], [0.0, 2.007, 0.0], [-2.007, 6.02, 1.419], [2.007, 2.007, 1.419], [-2.007, 2.007, 1.419], [-6.02, 6.02, 1.419], [-6.02, 10.033, 1.419], [-2.007, 8.027, 2.838], [2.007, 4.013, 2.838], [-2.007, 4.013, 2.838], [-6.02, 8.027, 2.838], [-10.033, 8.027, 2.838], [0.0, 4.013, 4.257], [-8.027, 8.027, 4.257], [4.013, 4.013, 4.257], [-4.013, 4.013, 4.257], [-4.013, 8.027, 4.257], [-0.032, 6.011, 5.685], [-8.022, 10.022, 5.726], [0.033, 2.019, 5.646], [-4.062, 6.023, 5.662], [-7.998, 6.014, 5.683], [-1.963, 2.015, 7.046], [-2.079, 6.002, 7.072], [-5.978, 9.897, 7.11], [-10.062, 9.998, 7.161], [-6.022, 6.067, 7.158], [-2.083, 8.008, 8.477], [-1.943, 3.987, 8.506], [-10.098, 7.827, 8.556], [2.214, 4.116, 8.599], [-6.077, 8.012, 8.729], [-0.008, 4.875, 9.852], [-4.244, 3.265, 9.926], [0.7, 1.957, 10.186], [-7.998, 10.984, 10.277], [-3.974, 8.283, 10.09], [-8.176, 8.492, 10.068], [-2.477, 6.378, 10.973], [-2.145, 3.875, 10.981], [2.2, 4.646, 11.106], [-3.611, 8.014, 12.517], [-4.892, 5.219, 12.465], [-8.336, 8.954, 12.446], [-1.411, 2.402, 12.808], [1.811, 2.867, 12.875], [-11.156, 7.802, 13.198], [-0.432, 5.476, 13.053], [-7.835, 6.494, 13.057], [-5.992, 8.297, 13.053], [2.048, 4.743, 14.574], [0.072, 2.812, 14.699], [-2.712, 3.557, 14.662], [-3.408, 6.139, 14.761], [-5.469, 3.944, 14.817], [-6.777, 9.507, 14.959], [-8.844, 7.538, 14.996], [-9.36, 10.154, 14.991], [-4.1, 8.868, 14.993], [-6.102, 6.778, 16.061], [-0.826, 5.49, 16.345], [-11.522, 8.299, 16.483], [-5.324, 10.049, 17.098], [-3.89, 4.529, 16.873], [1.528, 3.452, 16.946], [-8.32, 9.083, 17.784], [-3.135, 7.782, 17.634], [-1.804, 2.471, 17.564], [-10.468, 7.154, 19.261], [-5.129, 5.79, 18.932], [0.228, 4.431, 19.095], [-7.792, 6.457, 19.262], [-2.492, 5.099, 19.175], [2.882, 3.783, 19.342], [-5.778, 8.468, 19.271], [-4.442, 3.151, 19.163], [0.885, 1.808, 18.986], [-5.341, 10.043, 21.308], [-4.21, 4.83, 21.215], [1.2, 3.102, 21.25], [-6.028, 6.703, 21.197], [-0.845, 5.55, 21.154], [-11.528, 8.595, 21.234], [-3.096, 7.777, 21.179], [-1.89, 2.518, 21.143], [-8.394, 9.142, 21.316], [-5.856, 8.434, 23.227], [-4.408, 3.129, 23.237], [0.979, 1.835, 23.498], [-7.734, 6.539, 23.23], [-2.436, 5.154, 23.19], [2.907, 3.814, 23.163], [-5.078, 5.813, 23.452], [0.229, 4.481, 23.272], [-10.485, 7.194, 23.315], [-3.083, 7.845, 24.678], [-1.821, 2.538, 24.691], [-8.509, 9.226, 24.882], [-6.278, 7.08, 25.484], [-0.984, 5.537, 25.425], [-11.805, 8.186, 25.491], [-5.4, 10.176, 25.939], [-4.116, 4.815, 26.412], [1.258, 3.441, 26.232]]}}], "notes_on_the_results": {"notes": ["at hole barriers under 0.02 eV the Fermi level is inside r²SCAN's own valence band, whose holes may hold the barrier up", "in its cell the two crystals have mixed, so the interface isn't abrupt: the barrier there is that of the mixed layer found, and not of the contact's own crystal and face, and the interface energy includes the heat of that reaction, as far as this thin cell and short search let it go", "the search could add or remove atoms at the chemical potentials given, as if from a reservoir, and the interface energy includes what that gained; had the two crystals been their only source, with pure elements left over, the same cells would give −0.42 J/m², or less if those elements reacted in turn"]}, "run_times": ["structure search with the learned potential PET-MAD, 2 runs (88 to 141 atoms): 407 to 481 s each on 16 vCPUs (Intel Xeon).", "structure search with the learned potential PET-MAD (164 atoms): 931 s on 16 vCPUs (Intel Xeon).", "r²SCAN relaxation of a contact's cell in our DFT code (164 atoms): 798 s on 32 vCPUs (Intel Xeon).", "r²SCAN single point of a contact's cell in our DFT code (164 atoms): 148 s on 32 vCPUs (Intel Xeon).", "r²SCAN single point of the bulk semiconductor in our DFT code (2 atoms): 5 s on 16 vCPUs (Intel Xeon).", "r²SCAN single points of the bulk references in our DFT code (2 atoms): 3 s on 16 vCPUs (AMD EPYC).", "r²SCAN single points of the bulk references in our DFT code, 3 runs (1 to 12 atoms): 4 to 12 s each on 8 vCPUs (AMD EPYC)."]}